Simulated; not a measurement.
{"formula": "SrMg2N2", "space_group": "P-3m1", "property": "band gap under pressure", "method": {"name": "r²SCAN, from cells of slightly less and more volume with the shape and atoms relaxed, at 0 K", "program": "dft", "known_error": "In our tests of r²SCAN on nine mostly stiff crystals without moments, the gap's dE/d ln V was on average 1.0 eV from the measured one and its dE/dP 7 meV per GPa, though a soft crystal's error per GPa can be many times that."}, "notes": ["The remaining notes are on the crystal's structure and ground state.", "The gap in r²SCAN is typically 20 to 30% too narrow, by our tests."], "caution": "Some of these results are doubtful; see the notes after them.", "values": {"gap_slope_with_pressure_meV_per_GPa": null, "gap_slope_with_log_volume_eV": null, "least_direct_gap_slope_with_log_volume_eV": -6.03, "hydrostatic_bulk_modulus_GPa": 102}, "structure": {"cell": {"a": 3.611, "c": 6.346}, "sites": [["Sr", "1a", 0, 0, 0], ["Mg", "2d", "1/3", "2/3", 0.3694], ["N", "2d", "1/3", "2/3", 0.7195]], "relaxed_in": "r²SCAN", "starting_structure": "a calculated one from the Materials Project"}, "ground_state": {"method": "r²SCAN", "program": "dft", "energy_above_hull_meV_per_atom": 0, "band_gap_eV": 2.42, "magnetic_order": "none"}, "notes_on_the_results": {"notes": ["With 2% less and more volume (steps of 0.02 in ln V), and the shape and atoms relaxed, the pressure changes by +2.13 and −1.95 GPa, which is a bulk modulus of 102 GPa. Each 1% of volume changes a by 0.33% and c by 0.33%.", "The r²SCAN gap changes by +50 meV when squeezed and by −120 meV when stretched. Those make no single slope, as the bottom of the conduction bands moves to another k-point when squeezed. The squeezed side alone gives a dE/d ln V of −2.48 eV and the stretched side −5.98, and neither counts as a result.", "The least direct gap changes by +121 meV when squeezed and by −120 meV when stretched, so its dE/d ln V is −6.03 eV and its dE/dP is 59.1 meV per GPa."]}, "run_times": {"this_property": ["r²SCAN relaxation in a fixed cell, 5 runs (5 atoms, 600 k-points): from 4 s (1 step) to 17 s (3 steps) on 4 vCPUs, summing to 51 s.", "r²SCAN single point with band energies, 3 runs (5 atoms, 196 k-points): from 4 s (bands at 38 k-points) to 5 s (bands at 63 k-points) on 4 vCPUs, summing to 13 s.", "Together these used 4.3 vCPU-minutes."]}}